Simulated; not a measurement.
{"material": "WRh₃ on AlGaSb₂(001)", "family": "metallic compounds on III–V and II–VI semiconductors", "design": {"semiconductor": "AlGaSb2", "face": "(001)", "contact": "WRh3"}, "name": "WRh₃ on AlGaSb₂(001)", "semiconductor": "AlGaSb2", "semiconductor_face": "(001)", "contact": "WRh3", "contact_structure": "relaxed from COD 1523678", "contact_space_group": "P6_3/mmc", "spin": "none, so any magnetic order is left out", "terminating_element": null, "segregated_element": null, "method": "Periodic cells of alternating semiconductor and contact, each with two interfaces and its own orientation of the contact, which takes the strain. The learned potential PET-MAD chose each cell's endings and arrangement. Our DFT code then relaxed all but the semiconductor's middle in r²SCAN (PAW, 480 eV). A barrier joins r²SCAN's Fermi level to the bulk's HSE06 band edges through the electrostatic potential in that middle, with spin–orbit coupling in the valence edge. It and the interface energy are means of the cell's two interfaces. The interface energy is against the bulk semiconductor and the strained contact, whose strain energy is the learned potential's, at the chemical potentials given, which are in the middle of any range that is left free, and against the pure element for any added atoms. That with no reservoir has each cell at the potentials that favour it least, of those that the two crystals allow with the difference between the two mixed elements held as given. A relaxation has settled once its forces are under 0.12 eV/Å and the next step promises under 0.03 eV, or once they are under 0.35 eV/Å and two steps have gained under 0.03 eV.", "check_against_measurements": {"summary": "This method failed its comparison with measurements on such contacts. Against 47 published barriers of cleanly laid contacts on III–V crystals, nearly all pure metals and two on an antimony-covered face, it was 0.30 eV off (root mean square), and 0.19 eV too low on average. The difference between two contacts on one crystal was 0.22 eV off, which is worse than the 0.17 eV of predicting none, though the difference between two semiconductors under one metal did beat that. These compounds, the ordered alloys and interface energies are unchecked. So these values are this method's, and aren't known to be a real contact's.", "properties": {}}, "notes": ["every interface is clean and at 0 K; the search lets the outer 3 to 4 Å of each crystal mix, which for a reactive metal can take up most or all of the contact, as that may be only 11 Å thick", "the search is short and can miss the lowest arrangement, and the barriers have no image lowering or band bending", "the k-mesh is shifted to leave out the zone's centre, so states at a band's very edge aren't sampled; a negative barrier means that the Fermi level lies in the band, and its size is rough", "VASP supplied the band edges' small steps from the k-mesh to the true extrema, and the spin–orbit shift", "the two mixed elements' chemical potentials differ as the energies of formation of AlSb and GaSb do, or as nearly as the contact allows", "AlGaSb₂ is an ordered crystal, which stands for the alloy with equal parts", "a parent compound's calculated gap is 0.2 to 0.4 eV too narrow, so this crystal's is probably narrower than the real alloy's"], "caution": "Some of these results are doubtful; see the notes after them.", "electron_barrier_eV": 0.63, "hole_barrier_eV": 0.22, "hse06_band_gap_eV": 0.85, "interface_energy_J_per_m2": 0.38, "interface_energy_with_no_reservoir_J_per_m2": 0.61, "values_are": "means over the cells", "cells_without_a_result": 0, "barrier_standard_error_eV": 0.14, "barrier_standard_error_is": "from the 0.14 eV by which such a contact's cells usually scatter", "chemical_potentials_against_the_elements_eV": {"Al": -0.3, "Ga": -0.23, "Sb": -0.23, "W": -0.56, "Rh": -0.19}, "cells": [{"contact_face": "(11-21)", "contact_strains_percent": [2.9, -5.0], "area_angstrom2": 95.0, "formula": "Al27Ga25Rh63Sb45W19", "electron_barrier_eV": 0.63, "hole_barrier_eV": 0.22, "interface_energy_J_per_m2": 0.38, "k_mesh": [4, 4, 1], "largest_force_eV_per_angstrom": 0.057, "relaxation_settled": true, "thickest_mixed_layer_angstrom": 2.4, "contact_atoms": 82, "contact_atoms_over_3.6_angstrom_from_the_semiconductors": 39, "structure_from_the_learned_potential": {"lattice_angstrom": [[4.358, 8.716, 0.0], [-8.716, 4.358, 0.0], [3.604, -2.552, 39.956]], "species": ["Rh", "W", "Rh", "Rh", "Rh", "Rh", "Rh", "W", "W", "Rh", "W", "Rh", "Rh", "Rh", "Rh", "Rh", "Ga", "Ga", "Ga", "Rh", "Rh", "Sb", "Rh", "Ga", "Ga", "Sb", "Rh", "Rh", "Sb", "Sb", "Sb", "Al", "Al", "Al", "Al", "Al", "Sb", "Sb", "Sb", "Sb", "Sb", "Ga", "Ga", "Ga", "Ga", "Ga", "Sb", "Sb", "Sb", "Sb", "Sb", "Al", "Al", "Al", "Al", "Al", "Sb", "Sb", "Sb", "Sb", "Sb", "Ga", "Ga", "Ga", "Ga", "Ga", "Sb", "Sb", "Sb", "Sb", "Sb", "Al", "Al", "Al", "Al", "Al", "Sb", "Sb", "Sb", "Sb", "Sb", "Ga", "Ga", "Ga", "Ga", "Ga", "Sb", "Sb", "Sb", "Sb", "Sb", "Al", "Al", "Al", "Al", "Al", "Sb", "Sb", "Sb", "Sb", "Sb", "Ga", "Ga", "Ga", "Ga", "Ga", "Sb", "Sb", "Rh", "Sb", "Sb", "Rh", "Sb", "Al", "Al", "Al", "Rh", "Al", "Rh", "W", "Al", "Al", "Al", "Rh", "Rh", "Rh", "Rh", "Rh", "W", "Rh", "W", "Rh", "Rh", "Rh", "Rh", "Rh", "W", "Rh", "W", "Rh", "Rh", "Rh", "Rh", "W", "W", "Rh", "Rh", "Rh", "Rh", "Rh", "Rh", "W", "W", "Rh", "Rh", "Rh", "Rh", "Rh", "Rh", "W", "W", "Rh", "Rh", "Rh", "Rh", "Rh", "Rh", "W", "W", "Rh", "Rh", "Rh", "Rh", "Rh", "Rh", "W", "W", "Rh", "Rh"], "cartesian_positions_angstrom": [[-1.725, 5.014, -16.205], [0.833, 4.736, -16.206], [-6.085, 7.321, -16.18], [3.107, 9.126, -16.177], [0.431, 9.415, -16.141], [-3.86, 11.514, -16.07], [-3.481, 6.977, -16.098], [-1.325, 11.286, -15.936], [-2.239, 2.662, -15.1], [-6.654, 4.805, -15.038], [-4.35, 9.138, -15.003], [2.527, 6.415, -14.998], [-0.081, 6.882, -14.906], [0.237, 2.472, -14.912], [-4.0, 4.581, -14.849], [-1.883, 8.945, -14.749], [1.743, 8.596, -14.15], [-2.283, 6.308, -13.949], [-5.372, 6.699, -13.912], [0.045, 10.69, -13.732], [-2.712, 11.332, -13.328], [0.318, 4.619, -13.337], [-1.502, 1.638, -12.881], [-5.125, 11.24, -12.842], [-0.434, 8.285, -12.785], [-7.838, 5.11, -12.714], [-5.884, 8.803, -12.604], [-2.238, 4.253, -12.611], [-4.831, 4.148, -12.335], [-3.199, 8.789, -12.248], [1.753, 8.635, -11.237], [-6.431, 6.989, -10.998], [-2.291, 11.006, -10.877], [-2.178, 5.915, -10.877], [-2.099, 2.738, -10.708], [2.277, 5.862, -10.664], [-4.337, 6.514, -9.304], [-0.045, 10.913, -9.281], [-0.022, 6.408, -9.274], [0.113, 2.285, -9.248], [-4.337, 10.925, -9.126], [-4.394, 4.37, -7.714], [-4.321, 8.673, -7.701], [-0.0, 0.086, -7.697], [-0.003, 4.342, -7.631], [-0.009, 8.679, -7.752], [-6.537, 4.358, -6.152], [2.179, 4.358, -6.152], [2.179, 8.716, -6.152], [-2.179, 4.358, -6.152], [-2.179, 8.716, -6.152], [-2.179, 10.896, -4.608], [-6.537, 6.537, -4.608], [2.179, 6.537, -4.608], [-2.179, 2.179, -4.608], [-2.179, 6.537, -4.608], [-4.358, 2.179, -3.064], [-4.358, 6.537, -3.064], [-4.358, 10.896, -3.064], [0.0, 2.179, -3.064], [0.0, 6.537, -3.064], [-4.358, 4.358, -1.532], [-4.358, 8.716, -1.532], [0.0, 0.0, -1.532], [0.0, 4.358, -1.532], [0.0, 8.716, -1.532], [-6.537, 4.358, 0.0], [2.179, 4.358, 0.0], [2.179, 8.716, 0.0], [-2.179, 4.358, 0.0], [-2.179, 8.716, 0.0], [-2.179, 10.896, 1.544], [-6.537, 6.537, 1.544], [2.179, 6.537, 1.544], [-2.179, 2.179, 1.544], [-2.179, 6.537, 1.544], [-4.358, 2.179, 3.088], [-4.358, 6.537, 3.088], [-4.358, 10.896, 3.088], [0.0, 2.179, 3.088], [0.0, 6.537, 3.088], [-4.358, 4.358, 4.62], [-4.358, 8.716, 4.62], [0.0, 0.0, 4.62], [0.0, 4.358, 4.62], [0.0, 8.716, 4.62], [-6.537, 4.358, 6.152], [2.179, 4.358, 6.152], [2.179, 8.716, 6.152], [-2.179, 4.358, 6.152], [-2.179, 8.716, 6.152], [-2.115, 10.882, 7.734], [-6.668, 6.528, 7.701], [2.272, 6.54, 7.657], [-2.164, 2.182, 7.714], [-2.199, 6.549, 7.671], [0.049, 6.539, 9.084], [-4.447, 6.592, 9.169], [-4.305, 10.961, 9.262], [0.067, 10.858, 9.332], [-0.072, 2.033, 9.363], [0.046, 4.361, 10.642], [-4.551, 8.755, 10.716], [-4.412, 4.482, 10.749], [0.61, 8.532, 10.772], [3.815, 8.544, 11.084], [-2.047, 5.484, 11.955], [2.07, 4.731, 12.401], [2.059, 7.462, 12.517], [-2.676, 9.185, 12.683], [-7.098, 4.816, 12.837], [0.035, 9.766, 12.891], [-1.873, 2.468, 12.943], [-4.569, 3.614, 13.157], [-0.218, 7.107, 13.265], [-4.839, 11.418, 14.177], [-7.095, 7.148, 14.258], [-4.626, 6.534, 14.324], [-2.751, 4.765, 14.382], [-2.261, 11.187, 14.435], [1.855, 8.904, 14.457], [-0.221, 4.51, 14.614], [-0.862, 8.997, 14.967], [-3.249, 8.47, 15.271], [1.656, 6.542, 15.338], [-0.959, 2.068, 15.457], [-7.79, 4.604, 15.485], [-1.106, 6.645, 15.584], [-3.479, 2.473, 15.618], [-5.171, 4.332, 15.61], [-5.686, 8.881, 15.592], [-3.916, 10.806, 16.587], [-6.022, 6.531, 16.73], [0.595, 8.651, 16.806], [0.839, 3.985, 16.779], [-1.757, 4.233, 16.831], [-3.439, 6.144, 16.759], [-1.344, 10.555, 16.836], [3.114, 8.365, 16.832], [0.352, 1.523, 17.871], [-1.817, 8.041, 17.865], [-4.382, 8.39, 17.854], [-2.222, 1.827, 17.931], [-6.607, 4.054, 17.895], [-0.014, 6.211, 17.918], [-4.047, 3.675, 17.969], [2.512, 5.879, 17.901], [-0.488, 3.714, 19.132], [-2.675, 10.236, 19.117], [-4.467, 12.097, 19.088], [-2.29, 5.581, 19.095], [-6.656, 7.753, 19.092], [-0.118, 9.904, 19.162], [-4.864, 5.927, 19.094], [1.692, 8.082, 19.178], [-2.8, 3.066, 20.286], [-4.975, 9.611, 20.264], [1.184, 5.583, 20.294], [-5.374, 3.401, 20.273], [-0.994, 1.244, 20.284], [-3.163, 7.796, 20.254], [-7.17, 5.262, 20.25], [-0.618, 7.433, 20.265], [-3.648, 5.307, 21.404], [2.904, 7.472, 21.461], [1.108, 9.346, 21.534], [-5.452, 7.173, 21.447], [-1.083, 4.944, 21.482], [-3.27, 11.475, 21.511], [0.704, 3.12, 21.456], [-1.464, 9.638, 21.47], [-5.953, 4.658, 22.565], [0.633, 6.834, 22.645], [-1.953, 7.148, 22.598], [0.156, 0.61, 22.638], [-4.114, 2.854, 22.657], [2.416, 5.009, 22.674], [-1.576, 2.514, 22.655], [-3.77, 9.009, 22.638]]}, "structure_relaxed_in_r2scan": {"lattice_angstrom": [[4.358, 8.716, 0.0], [-8.716, 4.358, 0.0], [3.634, -2.539, 39.927]], "species": ["Rh", "W", "Rh", "Rh", "Rh", "Rh", "Rh", "W", "W", "Rh", "W", "Rh", "Rh", "Rh", "Rh", "Rh", "Ga", "Ga", "Ga", "Rh", "Rh", "Sb", "Rh", "Ga", "Ga", "Sb", "Rh", "Rh", "Sb", "Sb", "Sb", "Al", "Al", "Al", "Al", "Al", "Sb", "Sb", "Sb", "Sb", "Sb", "Ga", "Ga", "Ga", "Ga", "Ga", "Sb", "Sb", "Sb", "Sb", "Sb", "Al", "Al", "Al", "Al", "Al", "Sb", "Sb", "Sb", "Sb", "Sb", "Ga", "Ga", "Ga", "Ga", "Ga", "Sb", "Sb", "Sb", "Sb", "Sb", "Al", "Al", "Al", "Al", "Al", "Sb", "Sb", "Sb", "Sb", "Sb", "Ga", "Ga", "Ga", "Ga", "Ga", "Sb", "Sb", "Sb", "Sb", "Sb", "Al", "Al", "Al", "Al", "Al", "Sb", "Sb", "Sb", "Sb", "Sb", "Ga", "Ga", "Ga", "Ga", "Ga", "Sb", "Sb", "Rh", "Sb", "Sb", "Rh", "Sb", "Al", "Al", "Al", "Rh", "Al", "Rh", "W", "Al", "Al", "Al", "Rh", "Rh", "Rh", "Rh", "Rh", "W", "Rh", "W", "Rh", "Rh", "Rh", "Rh", "Rh", "W", "Rh", "W", "Rh", "Rh", "Rh", "Rh", "W", "W", "Rh", "Rh", "Rh", "Rh", "Rh", "Rh", "W", "W", "Rh", "Rh", "Rh", "Rh", "Rh", "Rh", "W", "W", "Rh", "Rh", "Rh", "Rh", "Rh", "Rh", "W", "W", "Rh", "Rh", "Rh", "Rh", "Rh", "Rh", "W", "W", "Rh", "Rh"], "cartesian_positions_angstrom": [[-1.73, 4.992, -16.171], [0.829, 4.718, -16.187], [-6.093, 7.291, -16.178], [3.101, 9.113, -16.184], [0.408, 9.396, -16.122], [-3.877, 11.47, -16.055], [-3.481, 6.958, -16.089], [-1.342, 11.285, -15.93], [-2.248, 2.63, -15.125], [-6.688, 4.781, -15.072], [-4.372, 9.112, -15.012], [2.488, 6.385, -14.99], [-0.1, 6.856, -14.899], [0.232, 2.49, -14.886], [-4.018, 4.553, -14.829], [-1.889, 8.944, -14.743], [1.739, 8.577, -14.18], [-2.313, 6.322, -13.917], [-5.412, 6.644, -13.898], [0.079, 10.672, -13.728], [-2.683, 11.305, -13.341], [0.309, 4.63, -13.307], [-1.5, 1.647, -12.895], [-5.12, 11.27, -12.874], [-0.432, 8.282, -12.803], [-7.833, 5.083, -12.72], [-5.878, 8.805, -12.63], [-2.243, 4.24, -12.607], [-4.818, 4.105, -12.301], [-3.2, 8.806, -12.243], [1.761, 8.658, -11.237], [-6.416, 7.004, -10.996], [-2.273, 10.995, -10.859], [-2.175, 5.921, -10.885], [-2.103, 2.728, -10.694], [2.299, 5.878, -10.684], [-4.329, 6.527, -9.294], [-0.041, 10.912, -9.254], [-0.009, 6.412, -9.281], [0.13, 2.299, -9.247], [-4.332, 10.937, -9.122], [-4.388, 4.378, -7.694], [-4.324, 8.683, -7.687], [0.001, 0.096, -7.691], [-0.003, 4.348, -7.625], [-0.006, 8.669, -7.738], [-6.537, 4.358, -6.152], [2.179, 4.358, -6.152], [2.179, 8.716, -6.152], [-2.179, 4.358, -6.152], [-2.179, 8.716, -6.152], [-2.179, 10.896, -4.608], [-6.537, 6.537, -4.608], [2.179, 6.537, -4.608], [-2.179, 2.179, -4.608], [-2.179, 6.537, -4.608], [-4.358, 2.179, -3.064], [-4.358, 6.537, -3.064], [-4.358, 10.896, -3.064], [0.0, 2.179, -3.064], [0.0, 6.537, -3.064], [-4.358, 4.358, -1.532], [-4.358, 8.716, -1.532], [0.0, 0.0, -1.532], [0.0, 4.358, -1.532], [0.0, 8.716, -1.532], [-6.537, 4.358, 0.0], [2.179, 4.358, 0.0], [2.179, 8.716, 0.0], [-2.179, 4.358, 0.0], [-2.179, 8.716, 0.0], [-2.179, 10.896, 1.544], [-6.537, 6.537, 1.544], [2.179, 6.537, 1.544], [-2.179, 2.179, 1.544], [-2.179, 6.537, 1.544], [-4.358, 2.179, 3.088], [-4.358, 6.537, 3.088], [-4.358, 10.896, 3.088], [0.0, 2.179, 3.088], [0.0, 6.537, 3.088], [-4.358, 4.358, 4.62], [-4.358, 8.716, 4.62], [0.0, 0.0, 4.62], [0.0, 4.358, 4.62], [0.0, 8.716, 4.62], [-6.537, 4.358, 6.152], [2.179, 4.358, 6.152], [2.179, 8.716, 6.152], [-2.179, 4.358, 6.152], [-2.179, 8.716, 6.152], [-2.118, 10.874, 7.733], [-6.685, 6.531, 7.707], [2.27, 6.536, 7.658], [-2.165, 2.18, 7.72], [-2.221, 6.55, 7.671], [0.037, 6.542, 9.085], [-4.463, 6.6, 9.173], [-4.298, 10.941, 9.267], [0.058, 10.836, 9.353], [-0.084, 2.002, 9.384], [0.004, 4.349, 10.632], [-4.578, 8.75, 10.738], [-4.388, 4.473, 10.716], [0.618, 8.519, 10.777], [3.798, 8.495, 11.088], [-2.072, 5.516, 11.911], [2.035, 4.747, 12.391], [2.026, 7.49, 12.547], [-2.702, 9.237, 12.711], [-7.128, 4.808, 12.841], [0.019, 9.814, 12.885], [-1.895, 2.501, 12.976], [-4.574, 3.658, 13.129], [-0.228, 7.066, 13.272], [-4.828, 11.474, 14.152], [-7.122, 7.157, 14.249], [-4.687, 6.52, 14.327], [-2.788, 4.824, 14.38], [-2.227, 11.204, 14.461], [1.846, 8.931, 14.46], [-0.261, 4.493, 14.63], [-0.867, 8.971, 14.956], [-3.274, 8.411, 15.308], [1.686, 6.562, 15.346], [-0.956, 2.074, 15.479], [-7.802, 4.626, 15.477], [-1.095, 6.647, 15.599], [-3.484, 2.492, 15.646], [-5.179, 4.326, 15.634], [-5.687, 8.882, 15.602], [-3.933, 10.801, 16.546], [-6.009, 6.554, 16.73], [0.584, 8.679, 16.814], [0.846, 4.015, 16.785], [-1.762, 4.239, 16.822], [-3.426, 6.148, 16.77], [-1.366, 10.58, 16.823], [3.117, 8.369, 16.833], [0.368, 1.514, 17.85], [-1.806, 8.038, 17.869], [-4.37, 8.398, 17.85], [-2.22, 1.83, 17.928], [-6.591, 4.069, 17.919], [-0.005, 6.223, 17.937], [-4.04, 3.684, 17.972], [2.522, 5.896, 17.898], [-0.488, 3.693, 19.127], [-2.662, 10.239, 19.096], [-4.455, 12.106, 19.07], [-2.282, 5.585, 19.094], [-6.649, 7.754, 19.092], [-0.118, 9.909, 19.173], [-4.86, 5.918, 19.103], [1.696, 8.085, 19.151], [-2.786, 3.069, 20.275], [-4.954, 9.603, 20.247], [1.195, 5.578, 20.283], [-5.365, 3.402, 20.266], [-0.989, 1.24, 20.282], [-3.151, 7.796, 20.254], [-7.162, 5.276, 20.244], [-0.601, 7.443, 20.255], [-3.632, 5.294, 21.407], [2.923, 7.445, 21.446], [1.121, 9.327, 21.514], [-5.434, 7.157, 21.442], [-1.064, 4.94, 21.476], [-3.256, 11.467, 21.503], [0.719, 3.12, 21.447], [-1.462, 9.628, 21.452], [-5.931, 4.662, 22.561], [0.659, 6.827, 22.627], [-1.93, 7.138, 22.595], [0.181, 0.607, 22.613], [-4.107, 2.852, 22.628], [2.432, 5.002, 22.647], [-1.564, 2.503, 22.628], [-3.757, 9.006, 22.63]]}}], "notes_on_the_results": {"notes": ["in its cell the two crystals have mixed, so the interface isn't abrupt: the barrier there is that of the mixed layer found, and not of the contact's own crystal and face, and the interface energy includes the heat of that reaction, as far as this thin cell and short search let it go", "the search could add or remove atoms at the chemical potentials given, as if from a reservoir, and the interface energy includes what that gained; had the two crystals been their only source, with pure elements left over or the alloy's proportions shifted, the same cells would give 0.61 J/m², or less if those elements reacted in turn", "along (001) this ordered alloy is a stack of pure planes, and the search tried only three of each face's four endings, so which parent compound's layer meets the contact, and a surplus of up to a plane, may come from that limit or from only a slight preference"]}, "run_times": ["structure search with the learned potential PET-MAD (179 atoms): 911 s on 16 vCPUs (Intel Xeon).", "r²SCAN relaxation in our DFT code (179 atoms): 250 s on 16 vCPUs (AMD EPYC).", "r²SCAN single point in our DFT code (179 atoms): 1,385 s on 60 vCPUs (Intel Xeon)."]}